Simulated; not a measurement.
{"formula": "ScPd3Pt", "space_group": "C2/m", "property": "electric field gradients and quadrupole couplings", "method": {"name": "r²SCAN", "program": "our DFT code", "known_error": "These runs use's own PAW data, which differ from the ground state's."}, "notes": ["The gradients are for atoms at rest. Vzz is the tensor's principal value of largest size. A coupling is the size of eQVzz/h, for the isotope's tabulated quadrupole moment Q (Stone, IAEA, INDC(NDS)-0833, 2021). A site's number counts its element's sites in the structure's order.", "Spin–orbit coupling is left out, which can move the gradients at and beside Pt. In our tests it moved some heavy elements' by next to nothing, and Bi's in Bi₂Se₃ by over half.", "We haven't compared a gradient at Pt with measurement, so the known error doesn't cover it."], "caution": "Some of these results are doubtful; see the notes after them.", "values": {"sites": {"Sc": {"Vzz_1e21_V_per_m2": -1.53, "asymmetry": 0.86, "isotope": "45Sc", "quadrupole_coupling_size_MHz": 8.12, "highest_NQR_line_MHz": 1.6}, "Pd1": {"Vzz_1e21_V_per_m2": 7.46, "asymmetry": 0.17, "isotope": "105Pd", "quadrupole_coupling_size_MHz": 119, "highest_NQR_line_MHz": 35.5}, "Pd2": {"Vzz_1e21_V_per_m2": -4.63, "asymmetry": 0.18, "isotope": "105Pd", "quadrupole_coupling_size_MHz": 73.9, "highest_NQR_line_MHz": 22.0}, "Pd3": {"Vzz_1e21_V_per_m2": 3.32, "asymmetry": 0.48, "isotope": "105Pd", "quadrupole_coupling_size_MHz": 53.0, "highest_NQR_line_MHz": 15.3}, "Pt": {"Vzz_1e21_V_per_m2": 8.96, "asymmetry": 0.87, "Vzz_axis": "at 51° to its shortest bond (to Sc)"}}}, "structure": {"cell": {"a": 14.488, "b": 3.964, "c": 5.612, "beta": 101.58}, "sites": [["Sc", "4i", 0.1121, 0, 0.056], ["Pd", "4i", 0.1, 0, 0.5503], ["Pd", "4i", 0.3018, 0, 0.6513], ["Pd", "4i", 0.4991, 0, 0.7495], ["Pt", "4i", 0.3044, 0, 0.157]], "relaxed_in": "r²SCAN", "starting_structure": "a calculated one from the Alexandria database"}, "ground_state": {"method": "r²SCAN", "program": "our DFT code", "energy_above_hull_meV_per_atom": 95, "magnetic_order": "none"}, "notes_on_the_results": {"notes": ["By Löwdin's projections in our DFT code, Pt's d orbitals hold 9.05 electrons, and dxy + dx²−y² − (dxz + dyz)/2 − dz² is 0.00, with z along the axis of Vzz. These counts move charge from anions to cations, so they compare only between sites with like neighbours, and to about 0.03 electron. A positive imbalance makes Vzz more positive, but uneven p orbitals, which aren't counted, often outweigh it.", "The gradient at Pd1, Pd2, Pd3 and Pt is what is left of large parts that cancel. In our repeats of gradients over 0.3 × 10²¹ V/m² that passed our other checks, our DFT code's and VASP's sizes differed by over a quarter at 3 of 36 sites of Pd.", "At Sc, Pd1, Pd2 and Pd3, a coarser mesh of k-points may change the gradient by up to a quarter, or by 0.04 × 10²¹ V/m² where it is small.", "Where the asymmetry is near 1, Vzz's sign and axis say little."]}, "run_times": {"this_property": ["Our DFT code, r²SCAN single point with electric field gradients (10 atoms, 2,880 k-points): 56 s on 16 vCPUs (Intel Xeon).", "Our DFT code, r²SCAN single point with electric field gradients on a coarser k-mesh as a check (10 atoms, 1,440 k-points): 30 s on 16 vCPUs (Intel Xeon).", "Our DFT code, r²SCAN single point (10 atoms, 588 k-points): 55 s on 16 vCPUs (Intel Xeon).", "Together these used 38 vCPU-minutes."]}}